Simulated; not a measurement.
{"formula": "Sc2Mg2C", "space_group": "R-3m", "property": "Bader charges", "method": {"name": "r²SCAN, with Bader's analysis of the density", "program": "our DFT code", "known_error": "In our tests on over 100 crystals, our DFT code's and VASP's mean charges of an element differed by 0.01 e in the median, and by about 0.3 e at most, in perchlorates, where our DFT code's match a calculation with all the electrons."}, "notes": ["A Bader charge is not an oxidation state: in a salt it's usually smaller, and in an alloy it also counts how the atoms share the space.", "Our own script averages the atoms' charges, and gives any maximum of the density on a bond between two like atoms of a non-metal or metalloid to those atoms.", "Electrons between the atoms, as in an electride, count as an atom's unless the density has a maximum there."], "caution": "The crystal's structure or ground state is in some doubt; see the notes after the results.", "values": {"mean_charges_e": {"Sc": 1.51, "Mg": -0.36, "C": -2.3}, "mean_basin_volumes_Å3": {"Sc": 12.6, "Mg": 28.6, "C": 18.2}}, "structure": {"cell": {"a": 3.305, "c": 31.909}, "sites": [["Sc", "6c", 0, 0, 0.3716], ["Mg", "6c", 0, 0, 0.2075], ["C", "3a", 0, 0, 0]], "relaxed_in": "r²SCAN", "starting_structure": "a calculated one from the Alexandria database"}, "ground_state": {"method": "r²SCAN", "program": "our DFT code", "energy_above_hull_meV_per_atom": 3, "magnetic_order": "ferromagnetic", "kind_of_order_is_decided_in_this_method": false}, "notes_on_the_results": {"notes": ["The remaining notes are on the crystal's structure and ground state.", "The magnetic order is undecided, since a rougher run with opposed spins, which are slight within the atomic spheres, ended near or below parallel spins and wasn't followed up. DFT often gives a metal weak moments that the real one lacks, so this one's may not be real."]}, "run_times": {"this_property": ["Our DFT code, r²SCAN single point with Bader charges (5 atoms, 1,024 k-points, spin-polarised): 34 s on 4 vCPUs (AMD EPYC)."]}}